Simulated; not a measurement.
{"formula": "GdPtSi", "space_group": "I4_1md", "property": "altermagnetism and spin splitting", "method": {"name": "r²SCAN", "program": "dft", "known_error": "Its classing of a given order agreed with a second analysis for all 137 antiferromagnets in our tests, so it is as sure as the calculated order and structure."}, "notes": ["In the calculated order, spins are opposed in half of the Gd–Gd pairs at 4.13 Å and in 2/3 at 5.85 Å. The real crystal's pattern can be another.", "The values leave out spin–orbit coupling.", "The remaining notes are on the crystal's structure and ground state.", "r²SCAN can choose the wrong magnetic order in a metal."], "caution": "The crystal's structure or ground state is in some doubt; see the notes after the results.", "structure": {"cell": {"a": 4.134, "c": 14.327}, "sites": [["Gd", "4a", 0, 0, 0], ["Pt", "4a", 0, 0, 0.4139], ["Si", "4a", 0, 0, 0.581]], "relaxed_in": "r²SCAN", "starting_structure": "a calculated one from the Materials Project"}, "values": {"is_altermagnet": false, "largest_spin_moment_within_a_sphere_μB": 7.09, "best_other_order_less_best_altermagnet_meV_per_magnetic_atom": -6.2}, "ground_state": {"method": "r²SCAN", "program": "dft", "energy_above_hull_meV_per_atom": 0, "magnetic_order": "antiferromagnetic", "kind_of_order_is_decided_in_this_method": false}, "notes_on_the_results": {"notes": ["It isn't an altermagnet, since a translation takes one spin's atoms to the other's, which makes the two spins' bands the same at every k-point. Of the orders that were searched, the best altermagnet lies 6.2 meV per Gd higher. That compares the best order of each sort on the structure and k-points of the search's rougher runs, and so leaves out what each gains by relaxing. The two oppose about the same shares of the near pairs of spins, so a list of orders by those shares may show them as one.", "The remaining notes are on the crystal's structure and ground state.", "The magnetic order is undecided, since the lowest states are too close to rank with confidence."]}}